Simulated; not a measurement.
{"formula": "CaAgGaF6", "space_group": "P-31c", "property": "spin–orbit splittings at the band edges", "method": {"name": "r²SCAN with spin–orbit coupling", "program": "dft", "known_error": "In our tests on 11 semiconductors with no atom heavier than tellurium, r²SCAN's split-off energies were typically 5% under the measured ones (in Carrier and Wei, arXiv:cond-mat/0403409), while its gaps are usually too narrow, and its spin splittings have had only one test against measurement (Sakano et al., arXiv:1205.3005)."}, "notes": ["The bands, and so the gap, were made self-consistent with spin–orbit coupling, with no atom moved.", "The crystal has an inversion, which with time reversal keeps every level twofold, so no band's spins are split.", "The remaining notes are on the crystal's structure and ground state.", "r²SCAN puts Cu's and Ag's filled d levels too high, so such a compound's gap is typically 1 to 2 eV too narrow, and can close."], "values": {"r²SCAN_gap_without_the_coupling_eV": 3.05, "r²SCAN_gap_with_the_coupling_eV": 2.96, "valence_top_at": "Γ", "conduction_bottom_at": "Γ", "valence_spin_splitting_meV": 0, "valence_spin_splitting_coefficient_α_eV_Å": 0, "conduction_spin_splitting_meV": 0, "conduction_spin_splitting_coefficient_α_eV_Å": 0}, "structure": {"cell": {"a": 5.67, "c": 9.343}, "sites": [["Ag", "2b", 0, 0, 0], ["Ca", "2c", "1/3", "2/3", 0.25], ["Ga", "2d", "2/3", "1/3", 0.25], ["F", "12i", 0.048, 0.3937, 0.6379]], "relaxed_in": "r²SCAN", "starting_structure": "a calculated one from the Alexandria database"}, "ground_state": {"method": "r²SCAN", "program": "dft", "energy_above_hull_meV_per_atom": 54, "magnetic_order": "none"}, "notes_on_the_results": {"notes": ["Without the coupling, neither edge is a threefold level that lies clear of the other bands, so no split-off energy is given."]}, "run_times": {"this_property": ["r²SCAN+SOC single point with band energies (18 atoms, 48 k-points, with a search for the band edges over many further k-points): 16 s on 16 vCPUs (AMD EPYC)."]}}